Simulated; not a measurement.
{"formula": "ScRh3", "space_group": "Pm-3m", "property": "plasma frequency and Fermi velocity", "method": {"name": "r²SCAN", "program": "The DFT code and BoltzTraP2 26.3.1", "known_error": "In our tests on 28 metals, its plasma frequencies missed the measured ones by 13% in the median and were mostly too high, most of all in the magnets Fe and FeSn, at 1.7 and 2.6 times the measured."}, "notes": ["BoltzTraP2 interpolated the bands from 770 irreducible k-points. The sums over the Fermi surface are at 300 K, without spin–orbit coupling. The plasma frequency is Drude's, unscreened. All electrons are taken to have one mean free path λ, which isn't calculated. Correlations that make electrons heavier are left out."], "values": {"plasma_frequency_eV": 5.92, "rms_fermi_velocity_1e5_m_per_s": 4.71, "resistivity_times_mean_free_path_1e-16_ohm_m2": 7.49}, "structure": {"cell": {"a": 3.896}, "sites": [["Sc", "1a", 0, 0, 0], ["Rh", "3c", 0, 0.5, 0.5]], "relaxed_in": "r²SCAN", "starting_structure": "a measured one from the Crystallography Open Database"}, "ground_state": {"method": "r²SCAN", "program": "dft", "energy_above_hull_meV_per_atom": 0, "magnetic_order": "none"}, "run_times": {"this_property": ["r²SCAN single point with band energies, 7 runs (4 atoms, 686 k-points): from 4 s (bands at 60 k-points) to 13 s (bands at 770 k-points) on 4 vCPUs, summing to 56 s.", "BoltzTraP2, band interpolation and Boltzmann transport, 4 runs (4 atoms, 7 bands): from 9 s (60 irreducible k-points) to 14 s (770 irreducible k-points) on 4 vCPUs (Intel Xeon), summing to 44 s.", "Together these used 6.7 vCPU-minutes."]}}